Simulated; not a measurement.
{"subject": "A step of wet etching: the Si–C bond of Si(OH)₃–CH(SiH₃)₂, attacked in water by H₃O⁺ (hydrolysis), with 3 further water molecules", "context": "The cluster is a free molecule that stands for one site of SiC or SiCO, with no lattice to hold it. The etchant is met in acid baths. Clusters and etchants are crossed systematically, so this needn't be a workable etch, and one step's rate isn't a film's etch rate.", "cluster_smiles": "O[Si:1](O)(O)[CH:2]([SiH3])[SiH3]", "etchant_smiles": "[OH3+:3]", "numbered_atoms": "1 is the centre, 2 leaves it, and 3 or an atom like it attacks. Protons on N, O, S and halogens are free to move, so the names are of the starting forms.", "total_charge": 1, "method": {"search": "A learned potential (OrbMol-v2), with a correction for the solvent that we fitted to DFT, searched at random for the complexes, intermediates and saddles, with protons passing directly or by way of the other molecules. It kept only paths on which the named etchant breaks the named bond, though a water may bind the centre too, and which leave the cluster's other bonds whole. So an attack by another of the molecules, on another bond or on a capping group may be faster. Most of that search ran on a quicker network that we taught to copy the potential, which then refined the lowest. All structures are closed shells, so no path by way of radicals, or of the solid's own electrons and holes, was searched.", "structures_and_vibrations": "B3LYP-D4 in PySCF, in a C-PCM continuum of water with SMD's radii (but at least 2 Å for metals), then converged the lowest candidates, followed each saddle downhill to both its ends by relaxations in short steps, and gave the vibrations, by differences of its forces. Its basis is def2-SVP on H to F, and def2-TZVP on heavier atoms without the main groups' f functions, with diffuse functions on N, chalcogens and halogens. Every structure, vibration and energy here is from DFT or beyond. ", "energies": "Final energies are single points by PySCF, in the def2-TZVPD basis with density fitting, in SMD's continuum of water at 25 °C, with SMD18's radii for Br and I and at least 2 Å for each metal. Elements past Kr have def2's scalar-relativistic core potentials, and there is no other relativity, no spin–orbit coupling and no counterpoise correction. The second continuum is C-PCM, with 1.2 times the van der Waals radii (1.32 Å for H, and at least 2.4 Å for metals) and no surface tensions. The values in a vacuum are on the same structures. There most ions with two or more negative charges don't bind their last electrons, which only the basis holds in. CCSD(T) is a composite estimate of its basis limit in a vacuum, with ωB97M-V's solvation energy added: Hartree–Fock in quadruple zeta, MP2's correlation extrapolated from triple and quadruple zeta (both by PySCF), and Psi4's DLPNO-CCSD(T) less its local MP2 in triple zeta, with its normal cut-offs, but for a tight one on pairs and looser ones on triples. The bases are jun-cc-pV(n+d)Z for H, B to F and Al to Cl, cc-pwCVnZ for the d block, and aug-cc-pwCVnZ less its highest diffuse shell for the heavier p block, with core potentials from Cu on. The d block's outer cores and the heavier p block's d shells are correlated, and other cores are frozen. On 14 small reactions of ours, the local approximation was 0.014 eV (0.6% of their mean size) from canonical CCSD(T) on average, and at most 0.04 eV (3%), and bound every complex a little too weakly.", "charges_and_bond_orders": "Charges, Wiberg's bond orders (both in intrinsic atomic orbitals) and frontier levels are ωB97M-V's in SMD. Atoms are numbered by their lines in that point's own structure, and angles are in degrees.", "free_energies": "A free energy adds to each method's energy the zero-point and thermal terms of a rigid rotor and harmonic oscillator, with Grimme's free-rotor entropy for soft modes, at 1 mol/L. Each state is the lowest arrangement that was found for it, with no symmetry number or entropy of conformers, so values are for one bond. Changes of conformer and of hydrogen bonds, the moves of protons away from an intermediate's centre or within the reactants' and products' complexes, and a metal's uptake of water are all taken to be fast.", "barriers_and_rates": "The barrier is the largest rise in free energy along the path, from the separate reactants, their complex, or any intermediate that is reached before that rise's top. B3LYP-D4, with estimated thermal terms, judges which minima off the path are so reached. But where such a minimum seemed deep enough to raise the barrier, and its way in lay within about 30 kJ/mol of that top, ωB97M-V at 25 °C settles it for all methods. Every method's barrier is along the path that is lowest by ωB97M-V, which needn't be its own lowest. Rates are Eyring's, with no tunnelling or recrossing. The continuum is that of pure water at 25 °C at every temperature, which is a rough stand-in for a hot or concentrated bath, and its own entropy is counted in the energy. Bringing molecules together costs a gas's entropy here, so a barrier from the separate reactants probably grows too fast with temperature, by roughly 15 kJ/mol in 100 K, and these rates give no reliable activation energy."}, "known_errors": "These calculations missed their check against measurements, in every method. On 31 measured rates of molecules in water, ωB97M-V's barriers are 13 kJ/mol (17%) off on average, which is over a hundredfold in rate. It orders 49 of 53 clearly different pairs of molecules' rates rightly, but its differences are about as far off as the measured ones are large. Against 19 etch rates of Si, Ge and their compounds, each taken as one site's barrier, it's 27 kJ/mol (30%) off, and orders only 16 of 21 clear pairs rightly, so it doesn't predict selectivities. Its 22 activation energies are 30 kJ/mol (51%) too low on average. No molecule tested an oxidation, fluoride's attack on Si, or any bond of Si or Ge but Si–O, and nothing tested HfO₂, ZrO₂, a low-k film or any III–V compound but AlN. H₃O⁺ has to stay beside the bond, and one of its own few waters attacks, so its barrier is probably higher than in a bath. Water's own path also runs in such a bath, so a barrier above water's doesn't mean that this etchant slows the step. In our own tests, three new searches in place of the one, with an earlier and less thorough way of following them up, moved 102 barriers by 4 kJ/mol (6%) on average, 13 of them by over 10, and by at most 26. Converging and vibrating the structures again in a triple-zeta basis on every atom moved 21 smaller cases' barriers by 1.2 kJ/mol (1.4%) on average, and by at most 4. The forces leave out the grid's response. Adding it, on a finer grid, moved 34 structures' free energies by 0.3 kJ/mol on average (0.4% of a typical barrier), and by at most 3.", "separate_reactants": {"about": "The zero of every level is the cluster alone at 1 mol/L, and the etchant together with its waters at 1 mol/L, each in the continuum.", "cluster": {"centre": "Si2", "centre's_charge": 1.85, "centre's_neighbours": [{"atoms": "Si2–C5", "group": "CH(Si)(Si), which leaves", "length_ang": 1.846, "bond_order": 0.76, "charge": -1.31}, {"atoms": "Si2–O1", "group": "OH", "length_ang": 1.649, "bond_order": 0.75, "charge": -0.91, "hydrogen_bonds_accepted": 0, "angle_from_the_leaving_atom": 114}, {"atoms": "Si2–O3", "group": "OH", "length_ang": 1.648, "bond_order": 0.74, "charge": -0.91, "hydrogen_bonds_accepted": 0, "angle_from_the_leaving_atom": 106}, {"atoms": "Si2–O4", "group": "OH", "length_ang": 1.643, "bond_order": 0.76, "charge": -0.91, "hydrogen_bonds_accepted": 0, "angle_from_the_leaving_atom": 108}], "highest_filled_eV": -10.795, "lowest_empty_eV": 0.72}, "etchant_with_its_waters": {"molecules": "H₃O⁺ + 3 H₂O", "highest_filled_eV": -12.24, "imaginary_modes_counted_as_real_per_cm": ["30i"]}}, "mechanism": "dissociative: the bond breaks before the new group binds", "lowest_path_found": [{"point": "the reactants' complex", "molecules": "Si₃CH₁₀O₃ + H₃O⁺ + 3 H₂O", "free_energy_at_25_C_kJ_per_mol": {"ωB97M-V": 30.1, "PBE0-D3(BJ)": 21.6, "r²SCAN-D4": 22.6, "LC-ωPBE-D3(BJ)": 30.6, "ωB97M-V in C-PCM": 27.6}, "centre": "Si2", "centre's_charge": 1.84, "centre's_neighbours": [{"atoms": "Si2–C5", "group": "CH(Si)(Si), which leaves", "length_ang": 1.849, "bond_order": 0.77, "charge": -1.31}, {"atoms": "Si2–O1", "group": "OH", "length_ang": 1.626, "bond_order": 0.79, "charge": -0.92, "hydrogen_bonds_accepted": 0, "angle_from_the_leaving_atom": 108}, {"atoms": "Si2–O3", "group": "OH", "length_ang": 1.654, "bond_order": 0.71, "charge": -0.87, "hydrogen_bonds_accepted": 1, "angle_from_the_leaving_atom": 113}, {"atoms": "Si2–O4", "group": "OH", "length_ang": 1.657, "bond_order": 0.72, "charge": -0.87, "hydrogen_bonds_accepted": 1, "angle_from_the_leaving_atom": 112}]}, {"point": "saddle 1", "what": "Between the two ends of its descents, H28 moves from O10 to C5.", "unstable_mode_per_cm": "1152i", "that_mode_mostly_changes": ["O10–H28", "C5–H28"], "free_energy_at_25_C_kJ_per_mol": {"ωB97M-V": 178.1, "PBE0-D3(BJ)": 167.4, "r²SCAN-D4": 161.4, "LC-ωPBE-D3(BJ)": 179.5, "ωB97M-V in C-PCM": 173.9}, "energy_without_thermal_terms_by_ωB97M-V_kJ_per_mol": 111.0, "centre": "Si2", "centre's_charge": 1.89, "centre's_neighbours": [{"atoms": "Si2–C5", "group": "CH₂(Si)(Si), which leaves", "length_ang": 1.963, "bond_order": 0.52, "charge": -1.29}, {"atoms": "Si2–O1", "group": "OH", "length_ang": 1.627, "bond_order": 0.78, "charge": -0.9, "hydrogen_bonds_accepted": 0, "angle_from_the_leaving_atom": 107}, {"atoms": "Si2–O3", "group": "OH", "length_ang": 1.618, "bond_order": 0.8, "charge": -0.92, "hydrogen_bonds_accepted": 0, "angle_from_the_leaving_atom": 108}, {"atoms": "Si2–O4", "group": "OH", "length_ang": 1.614, "bond_order": 0.82, "charge": -0.91, "hydrogen_bonds_accepted": 0, "angle_from_the_leaving_atom": 110}], "other_changing_bonds": [{"atoms": "C5–H28", "length_ang": 1.332, "bond_order": 0.46}, {"atoms": "O10–H28", "length_ang": 1.342, "bond_order": 0.31}]}, {"point": "intermediate 1", "what": "an intermediate with the bond whole", "molecules": "Si₃CH₁₁O₃⁺ + 4 H₂O", "free_energy_at_25_C_kJ_per_mol": {"ωB97M-V": 154.5, "PBE0-D3(BJ)": 149.6, "r²SCAN-D4": 144.6, "LC-ωPBE-D3(BJ)": 159.6, "ωB97M-V in C-PCM": 155.9}, "energy_without_thermal_terms_by_ωB97M-V_kJ_per_mol": 95.3, "centre": "Si2", "centre's_charge": 1.94, "centre's_neighbours": [{"atoms": "Si2–C5", "group": "CH₂(Si)(Si), which leaves", "length_ang": 2.291, "bond_order": 0.23, "charge": -1.14}, {"atoms": "Si2–O1", "group": "OH", "length_ang": 1.589, "bond_order": 0.88, "charge": -0.91, "hydrogen_bonds_accepted": 0, "angle_from_the_leaving_atom": 100}, {"atoms": "Si2–O3", "group": "OH", "length_ang": 1.588, "bond_order": 0.89, "charge": -0.91, "hydrogen_bonds_accepted": 0, "angle_from_the_leaving_atom": 104}, {"atoms": "Si2–O4", "group": "OH", "length_ang": 1.588, "bond_order": 0.9, "charge": -0.91, "hydrogen_bonds_accepted": 0, "angle_from_the_leaving_atom": 100}], "imaginary_modes_counted_as_real_per_cm": ["33i"]}, {"point": "saddle 2", "what": "Between the two ends of its descents, Si2–C5 breaks.", "unstable_mode_per_cm": "97i", "that_mode_mostly_changes": ["Si2–C5"], "free_energy_at_25_C_kJ_per_mol": {"ωB97M-V": 162.9, "PBE0-D3(BJ)": 158.2, "r²SCAN-D4": 151.1, "LC-ωPBE-D3(BJ)": 170.7, "ωB97M-V in C-PCM": 159.0}, "energy_without_thermal_terms_by_ωB97M-V_kJ_per_mol": 100.8, "centre": "Si2", "centre's_charge": 1.96, "centre's_neighbours": [{"atoms": "Si2–C5", "group": "CH₂(Si)(Si), which leaves", "length_ang": 2.446, "bond_order": 0.16, "charge": -1.12}, {"atoms": "Si2–O1", "group": "OH", "length_ang": 1.573, "bond_order": 0.95, "charge": -0.9, "hydrogen_bonds_accepted": 0, "angle_from_the_leaving_atom": 102}, {"atoms": "Si2–O3", "group": "OH", "length_ang": 1.586, "bond_order": 0.91, "charge": -0.89, "hydrogen_bonds_accepted": 0, "angle_from_the_leaving_atom": 97}, {"atoms": "Si2–O4", "group": "OH", "length_ang": 1.588, "bond_order": 0.88, "charge": -0.89, "hydrogen_bonds_accepted": 1, "angle_from_the_leaving_atom": 96}]}, {"point": "intermediate 2", "what": "an intermediate with the bond broken and nothing in its place", "molecules": "SiH₃O₃⁺ + Si₂CH₈ + 4 H₂O", "free_energy_at_25_C_kJ_per_mol": {"ωB97M-V": 127.4, "PBE0-D3(BJ)": 118.0, "r²SCAN-D4": 109.5, "LC-ωPBE-D3(BJ)": 134.7, "ωB97M-V in C-PCM": 124.1}, "energy_without_thermal_terms_by_ωB97M-V_kJ_per_mol": 64.1, "centre": "Si2", "centre's_charge": 1.91, "centre's_neighbours": [{"atoms": "Si2–C5", "group": "CH₂(Si)(Si), which leaves", "length_ang": 3.886, "bond_order": 0, "charge": -1.09}, {"atoms": "Si2–O1", "group": "OH", "length_ang": 1.595, "bond_order": 0.84, "charge": -0.91, "hydrogen_bonds_accepted": 1, "angle_from_the_leaving_atom": 65}, {"atoms": "Si2–O3", "group": "OH", "length_ang": 1.581, "bond_order": 0.92, "charge": -0.91, "hydrogen_bonds_accepted": 0, "angle_from_the_leaving_atom": 105}, {"atoms": "Si2–O4", "group": "OH", "length_ang": 1.591, "bond_order": 0.88, "charge": -0.9, "hydrogen_bonds_accepted": 0, "angle_from_the_leaving_atom": 126}]}, {"point": "held point 1", "what": "No lower saddle was found for this part, in which Si2–O10 forms. In its place this is the structure relaxed with Si2–O10 held apart, from which DFT falls to the bonded side when it's let go.", "force_left_on_that_bond_eV_per_ang": 0.07, "free_energy_at_25_C_kJ_per_mol": {"ωB97M-V": 136.9, "PBE0-D3(BJ)": 130.9, "r²SCAN-D4": 121.5, "LC-ωPBE-D3(BJ)": 145.2, "ωB97M-V in C-PCM": 129.9}, "energy_without_thermal_terms_by_ωB97M-V_kJ_per_mol": 80.8, "centre": "Si2", "centre's_charge": 1.91, "centre's_neighbours": [{"atoms": "Si2–C5", "group": "CH₂(Si)(Si), which leaves", "length_ang": 3.839, "bond_order": 0, "charge": -1.1}, {"atoms": "Si2–O1", "group": "OH", "length_ang": 1.585, "bond_order": 0.89, "charge": -0.91, "hydrogen_bonds_accepted": 0, "angle_from_the_leaving_atom": 128}, {"atoms": "Si2–O3", "group": "OH", "length_ang": 1.586, "bond_order": 0.88, "charge": -0.92, "hydrogen_bonds_accepted": 0, "angle_from_the_leaving_atom": 63}, {"atoms": "Si2–O4", "group": "OH", "length_ang": 1.6, "bond_order": 0.85, "charge": -0.87, "hydrogen_bonds_accepted": 0, "angle_from_the_leaving_atom": 105}, {"atoms": "Si2–O10", "group": "OH₂", "length_ang": 3.368, "bond_order": 0, "charge": -0.76, "hydrogen_bonds_accepted": 1, "angle_from_the_leaving_atom": 138}], "other_imaginary_modes_counted_as_real_per_cm": ["22i"]}, {"point": "the products' complex", "molecules": "SiH₄O₄ + Si₂CH₈ + H₃O⁺ + 2 H₂O", "energy_without_thermal_terms_by_ωB97M-V_kJ_per_mol": -103.7, "centre": "Si2", "centre's_charge": 1.97, "centre's_neighbours": [{"atoms": "Si2–C5", "group": "CH₂(Si)(Si), which leaves", "length_ang": 4.085, "bond_order": 0, "charge": -1.08}, {"atoms": "Si2–O1", "group": "OH", "length_ang": 1.638, "bond_order": 0.73, "charge": -0.88, "hydrogen_bonds_accepted": 1}, {"atoms": "Si2–O3", "group": "OH", "length_ang": 1.626, "bond_order": 0.78, "charge": -0.9, "hydrogen_bonds_accepted": 0}, {"atoms": "Si2–O4", "group": "OH", "length_ang": 1.628, "bond_order": 0.77, "charge": -0.9, "hydrogen_bonds_accepted": 0}, {"atoms": "Si2–O9", "group": "OH", "length_ang": 1.646, "bond_order": 0.71, "charge": -0.86, "hydrogen_bonds_accepted": 1}]}], "barrier": {"range_over_the_methods_kJ_per_mol": 18.1, "that_range_as_percent_of_ωB97M-V's_barrier": 10, "by_ωB97M-V_it_runs": "from the separate reactants to saddle 1", "its_parts_by_ωB97M-V_kJ_per_mol": {"energy_in_a_vacuum": 58.2, "the_continuum": 52.8, "zero_point_energy": 5.4, "thermal_enthalpy": -6.0, "minus_T_times_entropy": 67.7}, "the_same_rise_by_the_structures'_B3LYP-D4_kJ_per_mol": 175.9}, "rates": [{"celsius": 25, "barrier_by_ωB97M-V_kJ_per_mol": 178.1, "log10_of_the_rate_per_second_with_1_mol_per_L_of_etchant": {"ωB97M-V": -18.4, "PBE0-D3(BJ)": -16.5, "r²SCAN-D4": -15.5, "LC-ωPBE-D3(BJ)": -18.6, "ωB97M-V in C-PCM": -17.7}, "log10_of_the_dilute_rate_constant_from_the_separate_reactants_by_ωB97M-V_L_per_mol_s": -18.4}, {"celsius": 80, "barrier_by_ωB97M-V_kJ_per_mol": 190.0, "log10_of_the_rate_per_second_with_1_mol_per_L_of_etchant": {"ωB97M-V": -15.2, "PBE0-D3(BJ)": -13.7, "r²SCAN-D4": -12.8, "LC-ωPBE-D3(BJ)": -15.4, "ωB97M-V in C-PCM": -14.6}}, {"celsius": 160, "barrier_by_ωB97M-V_kJ_per_mol": 207.0, "log10_of_the_rate_per_second_with_1_mol_per_L_of_etchant": {"ωB97M-V": -12.0, "PBE0-D3(BJ)": -10.7, "r²SCAN-D4": -10.0, "LC-ωPBE-D3(BJ)": -12.2, "ωB97M-V in C-PCM": -11.5}}], "another_path": {"mechanism": "direct: no adduct of the new group was found to lie on the path", "points": ["the reactants' complex", "saddle 1", "intermediate 1", {"point": "saddle 3", "what": "Between the two ends of its descents, Si2–O8 forms, Si2–C5 breaks and H23 moves from O8 to O10.", "unstable_mode_per_cm": "99i", "that_mode_mostly_changes": ["Si2–O8"], "free_energy_at_25_C_kJ_per_mol": {"ωB97M-V": 167.6, "PBE0-D3(BJ)": 170.3, "r²SCAN-D4": 161.1, "LC-ωPBE-D3(BJ)": 178.8, "ωB97M-V in C-PCM": 161.2}, "energy_without_thermal_terms_by_ωB97M-V_kJ_per_mol": 100.9, "centre": "Si2", "centre's_charge": 1.93, "centre's_neighbours": [{"atoms": "Si2–C5", "group": "CH₂(Si)(Si), which leaves", "length_ang": 2.249, "bond_order": 0.26, "charge": -1.15}, {"atoms": "Si2–O1", "group": "OH", "length_ang": 1.597, "bond_order": 0.86, "charge": -0.9, "hydrogen_bonds_accepted": 0, "angle_from_the_leaving_atom": 102}, {"atoms": "Si2–O3", "group": "OH", "length_ang": 1.599, "bond_order": 0.84, "charge": -0.9, "hydrogen_bonds_accepted": 0, "angle_from_the_leaving_atom": 98}, {"atoms": "Si2–O4", "group": "OH", "length_ang": 1.592, "bond_order": 0.88, "charge": -0.91, "hydrogen_bonds_accepted": 0, "angle_from_the_leaving_atom": 96}, {"atoms": "Si2–O8", "group": "OH₂", "length_ang": 2.99, "bond_order": 0.06, "charge": -0.76, "hydrogen_bonds_accepted": 1, "angle_from_the_leaving_atom": 174}]}, "the products' complex"], "barrier_at_25_C_kJ_per_mol": {"ωB97M-V": 178.1, "PBE0-D3(BJ)": 170.3, "r²SCAN-D4": 161.4, "LC-ωPBE-D3(BJ)": 179.5, "ωB97M-V in C-PCM": 173.9}}, "net_reaction": {"about": "That bond's reaction with the neutral reagent, between separate molecules in the continuum with no explicit water, each at 1 mol/L but for water, which is pure. Against eight measured equilibria, ωB97M-V's net reactions are 28 kJ/mol (109%) too favourable for the four in which HF replaces a borate's OH, and 6 (47%) off on average for the rest.", "smiles": "O + O[Si](O)(O)C([SiH3])[SiH3] >> O[Si](O)(O)O + [SiH3]C[SiH3]", "free_energy_at_25_C_kJ_per_mol": {"ωB97M-V": -91.8, "PBE0-D3(BJ)": -86.5, "r²SCAN-D4": -96.9, "LC-ωPBE-D3(BJ)": -83.7, "CCSD(T)": -92.4, "ωB97M-V in C-PCM": -95.3}, "energy_without_thermal_terms_by_ωB97M-V_kJ_per_mol": -75.1}, "other_saddles_or_held_points": {"about": "These are the structures' own B3LYP-D4 energies, with no thermal terms, above the reactants' complex. None is on the paths above.", "list": [{"between": ["the reactants' complex", "intermediate 2"], "is_a_saddle": true, "energy_kJ_per_mol": 189.9, "changing_bonds_ang": ["Si–C 2.12", "C–H 1.15", "O–H 1.84"]}]}, "starts_in_the_search": 8798, "series": ["Si(OH)₃ bound to a bridging C, in which what changes is the group that leaves", "Si(OH)₃–CH(SiH₃)₂ with each etchant"], "structures_ang": {"the separate cluster": ["O 0.636 2.360 -0.881", "Si 0.464 0.722 -0.964", "O -0.865 0.333 -1.856", "O 1.863 0.175 -1.629", "C 0.238 -0.099 0.674", "Si 0.617 -1.944 0.668", "Si -1.447 0.244 1.442", "H -0.134 2.895 -0.636", "H -0.978 0.715 -2.740", "H 2.219 0.607 -2.421", "H 0.982 0.362 1.352", "H 0.137 -2.565 1.931", "H -0.074 -2.614 -0.463", "H 2.075 -2.188 0.551", "H -1.876 1.645 1.194", "H -1.386 0.020 2.908", "H -2.472 -0.667 0.872"], "the reactants' complex": ["O -0.389 -0.075 -1.258", "Si 0.214 0.694 0.041", "O 1.448 -0.235 0.633", "O -0.874 0.766 1.289", "C 0.775 2.375 -0.487", "Si 2.430 2.371 -1.390", "Si -0.534 3.317 -1.463", "O -2.095 -2.219 -1.082", "O 1.465 -2.968 0.458", "O -0.989 -3.231 1.073", "O -1.476 -1.434 2.810", "H -2.070 -2.796 -1.864", "H 1.949 0.077 1.403", "H -1.640 1.357 1.219", "H 0.939 2.954 0.442", "H 3.539 2.057 -0.455", "H 2.424 1.363 -2.480", "H 2.685 3.705 -1.993", "H -0.538 2.878 -2.881", "H -1.888 3.084 -0.895", "H -0.246 4.772 -1.420", "H -3.027 -1.958 -0.984", "H -0.893 -1.471 3.585", "H -0.993 -0.850 -1.180", "H 1.570 -1.987 0.518", "H 2.085 -3.340 1.104", "H -1.469 -2.906 0.248", "H 0.022 -3.175 0.854", "H -1.177 -2.532 1.814", "H -1.247 -0.595 2.341"], "saddle 1": ["O 0.838 -1.999 -2.559", "Si 0.268 -1.110 -1.321", "O 0.383 -1.962 0.049", "O -1.207 -0.656 -1.795", "C 1.422 0.470 -1.163", "Si 1.573 2.417 -1.204", "Si 3.078 -0.130 -0.416", "O -2.786 0.599 -0.026", "O -3.173 -1.038 2.145", "O -0.300 1.240 0.719", "O -0.444 -0.875 2.353", "H 1.668 -2.490 -2.464", "H 0.101 -1.612 0.937", "H -1.849 -0.208 -1.184", "H 1.431 0.494 -2.274", "H 0.250 2.989 -1.523", "H 2.076 2.871 0.108", "H 2.551 2.721 -2.269", "H 3.406 -1.483 -0.920", "H 4.153 0.818 -0.798", "H 2.920 -0.143 1.054", "H -3.550 1.136 -0.285", "H -1.258 1.221 0.453", "H -0.238 0.595 1.473", "H -3.525 -1.923 1.956", "H -3.072 0.028 0.728", "H -3.719 -0.701 2.875", "H 0.481 0.828 -0.292", "H -0.057 -1.096 3.214", "H -1.421 -0.997 2.430"], "intermediate 1": ["O -0.955 -0.687 -1.644", "Si -0.988 -1.314 -0.185", "O -2.443 -1.573 0.398", "O 0.052 -2.419 0.281", "C -0.207 0.474 1.015", "Si -1.184 1.888 0.188", "Si 0.889 1.258 2.397", "O 3.039 0.385 -0.944", "O 1.183 -0.110 -2.909", "O -4.605 -0.580 -0.643", "O 2.565 -1.948 0.442", "H -0.088 -0.482 -2.157", "H -3.278 -1.160 0.001", "H 1.062 -2.250 0.332", "H -0.724 -0.233 1.694", "H -0.392 2.344 -0.973", "H -1.305 2.987 1.177", "H -2.535 1.449 -0.216", "H 1.801 0.212 2.906", "H 0.000 1.760 3.466", "H 1.649 2.367 1.776", "H 3.954 0.454 -1.263", "H 2.770 -1.089 -0.001", "H 2.868 1.228 -0.494", "H 1.515 -0.855 -3.434", "H 1.889 0.078 -2.243", "H -4.586 0.391 -0.654", "H -5.398 -0.808 -0.130", "H 0.642 0.054 0.446", "H 2.807 -1.821 1.372"], "saddle 2": ["O -1.463 -1.690 1.108", "Si -0.171 -1.302 0.299", "O 1.149 -2.055 0.750", "O -0.355 -0.805 -1.198", "C 0.378 0.889 1.239", "Si -0.925 1.979 0.389", "Si 1.455 1.924 2.433", "O -2.998 -0.600 -2.254", "O 1.725 -0.344 -2.573", "O -3.799 -1.253 0.255", "O 3.319 -1.576 -0.637", "H -2.434 -1.487 0.787", "H 2.020 -1.911 0.259", "H 0.467 -0.588 -1.795", "H 0.003 0.140 1.964", "H -0.364 2.441 -0.900", "H -1.192 3.149 1.261", "H -2.187 1.240 0.173", "H 2.568 1.083 2.930", "H 0.610 2.384 3.557", "H 1.984 3.087 1.682", "H -2.046 -0.588 -2.029", "H 3.971 -1.028 -0.169", "H -3.202 0.307 -2.529", "H 1.909 0.605 -2.657", "H 2.441 -0.704 -2.001", "H -3.636 -0.961 -0.682", "H -4.206 -0.491 0.697", "H 1.172 0.521 0.564", "H 3.806 -2.367 -0.922"], "intermediate 2": ["O -0.764 0.179 -1.063", "Si -0.212 -1.312 -0.937", "O 1.123 -1.665 -1.707", "O -1.235 -2.524 -0.809", "C 0.869 1.109 1.904", "Si 0.104 -0.563 2.013", "Si 2.722 1.187 1.574", "O -3.659 -1.996 0.076", "O 2.724 0.155 -2.494", "O 1.112 2.207 -1.732", "O -3.162 0.709 -0.386", "H 0.356 1.631 -1.494", "H 1.797 -0.946 -2.018", "H -2.171 -2.381 -0.466", "H 0.670 1.609 2.871", "H -1.370 -0.612 2.045", "H 0.443 -1.293 0.661", "H 0.733 -1.513 2.951", "H 3.138 2.596 1.373", "H 3.064 0.399 0.366", "H 3.460 0.621 2.731", "H 0.336 1.681 1.127", "H -4.378 -2.409 -0.430", "H -3.806 -2.265 0.998", "H 3.517 0.165 -1.935", "H 2.230 0.985 -2.260", "H -3.204 1.231 0.431", "H 0.789 2.761 -2.459", "H -3.502 -0.184 -0.144", "H -1.725 0.439 -0.788"], "held point 1": ["O 0.036 0.221 -2.003", "Si 0.340 0.872 -0.589", "O -0.395 0.383 0.728", "O 0.726 2.420 -0.701", "C 2.555 -0.522 2.219", "Si 2.980 1.236 2.745", "Si 2.630 -0.906 0.419", "O -1.513 -1.918 0.719", "O -3.875 -0.417 -2.244", "O -2.859 1.833 -1.016", "O -1.595 -1.775 -2.030", "H -3.228 2.691 -1.278", "H -0.841 -0.543 0.783", "H 0.974 2.943 0.080", "H 1.544 -0.768 2.584", "H 2.059 2.194 2.080", "H 2.843 1.370 4.215", "H 4.371 1.567 2.347", "H 1.836 -2.059 -0.046", "H 3.963 -0.818 -0.211", "H 1.937 0.293 -0.331", "H 3.261 -1.213 2.717", "H -4.152 -0.183 -3.143", "H -0.928 -2.611 1.066", "H -3.575 0.432 -1.835", "H -1.482 -2.480 -2.686", "H -0.565 -0.600 -2.078", "H -2.990 1.795 -0.055", "H -2.484 -1.350 -2.205", "H -1.572 -2.083 -0.252"], "the products' complex": ["O -1.596 -1.083 -1.224", "Si -2.195 0.442 -1.233", "O -3.220 0.759 -0.011", "O -3.106 0.773 -2.541", "C 0.628 -0.495 1.566", "Si -0.560 -1.861 2.042", "Si 0.314 1.188 2.318", "O 1.603 0.536 -1.905", "O -0.812 1.332 -1.161", "O 0.963 -1.916 -1.854", "O 3.419 1.122 -0.188", "H -2.217 -1.828 -1.226", "H -2.924 0.643 0.904", "H -2.735 0.643 -3.427", "H 1.651 -0.813 1.835", "H -1.971 -1.427 1.868", "H -0.339 -3.077 1.218", "H -0.377 -2.232 3.471", "H 1.268 2.195 1.779", "H 0.477 1.150 3.796", "H -1.066 1.654 2.024", "H 0.606 -0.385 0.471", "H 1.452 -0.491 -1.885", "H 2.316 0.783 -1.211", "H -0.879 2.296 -1.076", "H 0.724 0.923 -1.612", "H 1.355 -2.402 -1.111", "H 0.028 -1.748 -1.592", "H 4.128 1.660 -0.575", "H 3.063 1.661 0.539"], "saddle 3": ["O 1.180 0.506 0.966", "Si -0.337 0.211 0.563", "O -0.769 0.363 -0.970", "O -1.417 0.491 1.699", "C -0.427 -2.032 0.683", "Si 0.609 -2.500 -0.852", "Si -0.993 -3.704 1.482", "O -0.361 3.171 0.143", "O 2.931 1.031 -0.957", "O 0.726 2.088 -2.248", "O -2.723 2.706 1.418", "H 1.630 1.793 -1.994", "H -0.234 0.967 -1.574", "H -2.005 1.320 1.634", "H 0.063 -1.672 1.608", "H -0.343 -2.692 -1.965", "H 1.614 -1.469 -1.178", "H 1.297 -3.777 -0.547", "H 0.195 -4.344 2.083", "H -1.554 -4.539 0.397", "H -2.014 -3.396 2.504", "H -1.459 -1.670 0.517", "H -0.006 3.087 -0.764", "H 0.315 3.657 0.640", "H 3.682 1.591 -0.702", "H 3.325 0.228 -1.339", "H -3.511 2.643 0.856", "H 0.722 2.187 -3.213", "H -2.017 3.086 0.844", "H 1.881 0.668 0.268"]}, "run_times": ["search by a learned potential (OrbMol-v2) plus a model of solvation (30 atoms): 695 s on 32 vCPUs (Intel Xeon).", "convergence of saddles, with the descents to their ends, by B3LYP-D4 in C-PCM water, in PySCF, 5 runs (30 atoms): 533 to 1,190 s each on 8 vCPUs (AMD EPYC).", "relaxation of the lowest candidates by B3LYP-D4 in C-PCM water, in PySCF, 5 runs (17 to 30 atoms): 155 to 925 s each on 8 vCPUs (AMD EPYC).", "vibrations by B3LYP-D4 in C-PCM water, in PySCF, 8 runs (30 atoms): 431 to 758 s each on 32 vCPUs (AMD EPYC).", "def2-TZVPD single points in PySCF, in four functionals in SMD water, and in ωB97M-V also in C-PCM and a vacuum, 14 runs (3 to 30 atoms): 18 to 1,496 s each on 4 vCPUs (AMD EPYC, Intel Xeon).", "search by a learned potential (OrbMol-v2) plus a model of solvation, 3 runs (11 to 17 atoms): 22 to 310 s each on 16 vCPUs (AMD EPYC).", "vibrations by B3LYP-D4 in C-PCM water, in PySCF (17 atoms): 204 s on 16 vCPUs (AMD EPYC).", "relaxation of the lowest candidates by B3LYP-D4 in C-PCM water, in PySCF, 4 runs (3 to 13 atoms): 17 to 107 s each on 4 vCPUs (AMD EPYC).", "vibrations by B3LYP-D4 in C-PCM water, in PySCF, 4 runs (3 to 13 atoms): 7 to 149 s each on 4 vCPUs (AMD EPYC, Intel Xeon).", "search by a learned potential (OrbMol-v2) plus a model of solvation, 2 runs (3 to 9 atoms): 10 to 208 s each on 4 vCPUs (AMD EPYC)."]}